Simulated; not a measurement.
{"film": "amorphous In–Ga–Zn oxide (In:Ga:Zn = 1:1:2)", "defect": "one added O", "series": "Added O atoms in amorphous In–Ga–Zn oxide (In:Ga:Zn = 1:1:2), from site to site", "method": "Plane-wave PAW DFT in our DFT code, at the one k-point (¼, ¼, ¼) and at the film's own fixed lattice. r²SCAN found the structures, with the middle of a smooth cutoff at 330 eV in the searches and then at 540 eV. HSE06, DD-PBE0 and HISS are single points at those structures, at 510 eV. DD-PBE0 has 1/ε∞ = 0.28 of exact exchange, by the film's calculated ε∞, and HISS is a double range-separated hybrid. An even number of electrons was relaxed without spin, and then tested for a lower magnetic state in r²SCAN, but in the hybrids only at a peroxide's saddles with a narrow gap. \"HSE06, relaxed\" is no single point, but has each structure converged again in HSE06. At each charge DFT relaxed starting structures about the site. Where a first round of those gave a form of the wanted sort, with an even number of electrons, a learned potential proposed more. The lowest form of that sort was taken, which needn't be the lowest in the cell. Where hops were searched, it then settled, step by step, into any lower minimum that it reaches with its charge kept, either over less than 0.2 eV or, if that minimum is no hop away, by a way no higher than its lowest hop. The film wasn't annealed about it. At −2 the added O is an oxide ion like the rest, and is taken to be the one that is left over when all O are matched to the perfect film's sites by the least movement. At 0 two O are bonded, as a peroxide. The first starts lay within about 3.5 Å of the chosen O, and were followed wherever they relaxed to. The charge −1, which has one hole within 4.2 Å of the added O, was searched from their forms. A single hole counts as trapped if two atoms have at least 0.45 of its spin in r²SCAN, by Hirshfeld's moments. r²SCAN tends to spread a hole, and to distort the film too little about it. It may find none where a hybrid would, and the hybrids' single points may bind one too weakly. That, or a missed form, would make the correlation energy U too low. So a hole was also relaxed in HSE06 directly, with the metals pushed back from one O near the defect, and the spin set there. It began from r²SCAN's lowest minimum, or from the form with no hole, and r²SCAN's starts may include its result. In \"HSE06, relaxed\", levels and comparisons between sites take the lower of the two forms, unless that hole went over 4.2 Å away. Where it's over 0.1 eV the lower, those comparisons leave out the other methods' values that involve this charge, as a film's means always do. They leave out those values in every method where HSE06's hole didn't stay at the defect, and r²SCAN's lies over 0.2 eV above one that spread or went elsewhere. A formation energy has the Fermi level at the same method's conduction edge, counts O from ½O₂ at rest, and has Kumagai and Oba's correction for a charge's images. A level (q/q′) is the Fermi level at which those charges' lowest forms tie. Unless they say otherwise, levels are counted from the same method's conduction edge in the perfect cell, with its atoms at rest, so a positive one is in the band. The valence edge is that cell's highest filled level, and a level under it means that the holes would rather be in the band. Two charges' forms may lie at different places, and what is calculated from both then includes the energy of that move. The edges are from a 2×2×2 mesh through Γ. Electrons that spread over more than a quarter of the atoms are the band's, and give no value. Atoms' charges and spins, lengths and harmonic wavenumbers are r²SCAN's, the last with all but the defect's own atoms held. A free energy adds the ideal gases, those atoms' modes and an O₂'s spin states, less the chosen O's three modes for each O of the film that those atoms include or replace, and no other change in the film's vibrations or edges. To see whether the glass itself had relaxed, each of r²SCAN's forms was undone and relaxed, which can miss a gain. A form one hop away wasn't, and may include one. It's the end of a hop that was recorded, and others may end lower. In, Ga and Zn count as bonded to O, F or N within 2.65, 2.35 and 2.5 Å, and to Cl within 0.35 more. Two anions are bonded within 2.1 Å, or 2.3 with Cl. A metal's count of O leaves out an added O₂. Its bond to O is broken or made if it passes that length by 0.15 Å on both sides. Coordinates are in Å from the middle of the defect's anions, or from the O that has most of a lone hole, as are a form's distances to the chosen site and to other forms. The film's change leaves out any atom that is added or taken out, with its bonds.", "film's_making": "The film is modelled by 8 cubic, periodic and stoichiometric cells of 162 atoms, with no surface and no hydrogen of their own. A learned potential cooled each from a melt, at 30 K/ps from 1,900 to 700 K, at no pressure. Most compositions were cooled more slowly, but those like this one then tend to crystallise. r²SCAN relaxed the cells to zero pressure, though a cube keeps a shear stress of about 1 GPa, and aged them: it put a vacancy (neutral, and +2) or a proton at each O, or a hydride beside each metal atom, relaxed, undid that and relaxed again, and kept any form that was over 0.04 eV lower with no O–O or metal–metal bond. A wider search can still find lower ones. A sputtered or ALD film isn't made so, and its structure may differ.", "known_errors": "At 30 sites of ten such defects in three compositions, r²SCAN's search was repeated with up to twice the starts and other random shakes. Of their 55 forms, 51 kept their energy within 0.05 eV. The other four differed by 0.3 to 0.5 eV (20 to 35% of r²SCAN's mean gap), two each way, so a search can miss a lower form. In cells four times as large, relaxed again in r²SCAN at the lower cutoff and with no new search, 55 formation energies moved by 0.13 eV, and 39 levels by 0.12 (root mean squares; both about 9% of that gap). Those of charged added O, of two holes and of two trapped electrons moved by up to 0.5. At the same structures, 16 r²SCAN levels differed in VASP by 0.04 eV, and 47 formation energies by 0.08 (root mean squares; 3 and 6% of that gap). From each method's conduction edge, 27 two-electron levels of added O, and of N, F or Cl in an O's place, lay on average 0.60 eV higher in r²SCAN than in the RPA with G₀W₀'s edge, and 0.42 higher in HSE06 (20 and 14% of G₀W₀'s gap). DD-PBE0's and HISS's differed from the RPA's by 2 and 4% of it (root mean squares).", "lab_check": "No energy or level of this defect in an amorphous film was compared with a measurement, so those and their trends with composition are unchecked. We found no sound measured energy of a peroxide of In, Ga or Zn. In crystals, the enthalpies of making Li₂O₂, SrO₂ and BaO₂ from their metals' oxides and O₂ were compared with measured ones, at 298 K and with r²SCAN's harmonic modes. HSE06's were too high by 0.29 eV for each added O (a root mean square; 49% of their size), which misses our bar of 0.2 eV, DD-PBE0's by 49%, HISS's by 41% and r²SCAN's by 27%. HSE06's changes between metals were off by 17% of the measured changes, within our bar of 50%. HSE06's gap of amorphous InGaZnO₄ is 21% under measured ones, and DD-PBE0's and HISS's are 8 to 9% over.", "cell": {"atoms": "In18 Ga18 Zn36 O90", "side_Å": 12.73, "film's_density_g/cm³": 5.67}, "site": "cell 8, site 79, an O that was chosen at random, apart from its cell's others", "cell's_gap_eV": {"r²SCAN": 1.32, "HSE06": 2.43, "DD-PBE0": 3.41, "HISS": 3.34, "HSE06, relaxed": 2.46}, "calculated_static_permittivity_in_the_correction": 11.5, "charges": [{"charge": "0", "starting_structures": "54", "it_is": "a peroxide ion", "bonds": ["O–O at 1.480 Å"], "its_anions": [{"atom": "O", "its_metals_(and_how_many_O_each_has)": "Ga at 1.93 Å (5 O), Zn at 2.04 Å (4 O)", "Bader_charge_e": -0.67}, {"atom": "O", "its_metals_(and_how_many_O_each_has)": "Ga at 1.89 Å (4 O), Zn at 1.97 Å (4 O)", "Bader_charge_e": -0.73}], "from_the_chosen_site_Å": 3.59, "film's_change": {"furthest_move": "O by 1.14 Å", "move_over_0.5_Å": "3 O, 2 Ga and 1 Zn", "bonds_broken": "2 Ga–O and 3 Zn–O", "bonds_made": "1 Ga–O and 2 Zn–O"}, "atoms_within_3.5_Å_xyz": "O -0.18 -0.08 0.71; O 0.18 0.08 -0.71; Ga 1.44 1.48 -0.63; Ga 1.42 -0.60 1.67; Zn -0.26 1.73 1.63; Zn -0.82 -0.82 -2.17; O 2.50 0.62 0.61; O 0.50 2.80 0.13; O 0.23 -0.84 3.13; O -2.41 0.40 -2.16; O 2.12 -2.27 1.28; O 0.71 -0.79 -3.32; O -3.33 -0.08 1.05", "its_own_atoms'_wavenumbers_cm⁻¹": [866, 626, 462, 375, 307, 178], "formation_energy_eV": {"r²SCAN": 0.81, "HSE06": 1.04, "DD-PBE0": 1.03, "HISS": 1.0, "HSE06, relaxed": 1.02}, "to_add_for_a_free_energy_eV": {"against": "0.2 bar of O₂", "100 °C": 0.39}}, {"charge": "−1", "starting_structures": "9", "its_anions": [{"atom": "O", "its_metals_(and_how_many_O_each_has)": "Ga at 1.91 Å (5 O), Ga at 1.93 Å (5 O), Zn at 2.02 Å (4 O), Zn at 2.02 Å (4 O)", "Bader_charge_e": -1.31}], "atoms_with_at_least_0.1_of_the_hole's_spin": [{"atom": "O", "its_metals_(and_how_many_O_each_has)": "Ga at 1.98 Å (5 O), Zn at 2.00 Å (5 O), Zn at 2.05 Å (5 O), In at 2.11 Å (5 O)", "Bader_charge_e": -1.16, "spin": 0.23, "is_the_defect's_own_atom": false}, {"atom": "O", "its_metals_(and_how_many_O_each_has)": "Zn at 1.93 Å (4 O), Zn at 1.95 Å (5 O), Zn at 2.00 Å (5 O), Zn at 2.17 Å (5 O)", "Bader_charge_e": -1.17, "spin": 0.22, "from_the_first_Å": 2.59, "is_the_defect's_own_atom": false}, {"atom": "Zn", "Bader_charge_e": 1.43, "spin": 0.13, "from_the_first_Å": 2.0, "is_the_defect's_own_atom": false}, {"atom": "O", "its_metals_(and_how_many_O_each_has)": "Ga at 1.82 Å (4 O), Ga at 1.87 Å (5 O), Zn at 1.92 Å (5 O)", "Bader_charge_e": -1.26, "spin": 0.1, "from_the_first_Å": 2.45, "is_the_defect's_own_atom": false}], "from_the_chosen_site_Å": 4.84, "film's_change": {"furthest_move": "O by 1.26 Å", "move_over_0.5_Å": "3 O and 2 Zn", "bonds_broken": "1 Ga–O and 3 Zn–O", "bonds_made": "3 Zn–O"}, "atoms_within_3.5_Å_xyz": "O 0.00 0.00 0.00; Ga -0.68 -1.65 -0.69; Ga -1.67 0.50 0.82; Zn 1.18 0.11 1.63; Zn 1.10 1.54 -0.71; O -1.91 -1.36 0.90; O 0.36 -1.39 -2.36; O -0.41 1.01 2.55; O -2.33 1.28 -0.83; O 2.57 1.02 0.66; O -0.02 2.87 0.05; O -0.02 -3.17 0.15; O 2.11 1.01 -2.21; O 1.48 -1.46 2.64; O -2.00 -1.94 -1.99; Ga -1.49 2.92 -1.04; In -0.57 -2.68 2.15", "formation_energy_eV": {"r²SCAN": -0.66, "HSE06": -0.12, "DD-PBE0": -0.47, "HISS": -0.34, "HSE06, relaxed": -0.17}, "of_which_the_images'_correction_in_r²SCAN_eV": 0.09, "the_hole_as_it_relaxed_in_HSE06_directly,_with_that_method's_lengths_and_spins": {"its_anions": [{"atom": "O", "its_metals_(and_how_many_O_each_has)": "Ga at 1.91 Å (5 O), Ga at 1.93 Å (5 O), Zn at 2.01 Å (4 O), Zn at 2.01 Å (4 O)"}], "atoms_with_at_least_0.1_of_the_hole's_spin": [{"atom": "O", "its_metals_(and_how_many_O_each_has)": "Ga at 2.00 Å (5 O), Zn at 2.11 Å (5 O), In at 2.13 Å (5 O), Zn at 2.16 Å (5 O)", "spin": 0.55, "is_the_defect's_own_atom": false}, {"atom": "O", "its_metals_(and_how_many_O_each_has)": "Zn at 1.94 Å (4 O), Zn at 1.95 Å (5 O), Zn at 2.01 Å (5 O), Zn at 2.09 Å (5 O)", "spin": 0.11, "from_the_first_Å": 2.61, "is_the_defect's_own_atom": false}, {"atom": "O", "its_metals_(and_how_many_O_each_has)": "Ga at 1.84 Å (4 O), Ga at 1.86 Å (5 O), Zn at 1.92 Å (5 O)", "spin": 0.11, "from_the_first_Å": 2.42, "is_the_defect's_own_atom": false}], "from_the_chosen_site_Å": 4.85, "from_the_other_charges'_forms_Å": {"0": 3.2, "−2": 0.0}, "film's_change": {"furthest_move": "O by 1.27 Å", "move_over_0.5_Å": "3 O and 2 Zn", "bonds_broken": "1 Ga–O and 3 Zn–O", "bonds_made": "3 Zn–O"}, "formation_energy_eV": {"HSE06, relaxed": -0.17}}}, {"charge": "−2", "starting_structures": "39", "it_is": "an oxide ion", "its_anions": [{"atom": "O", "its_metals_(and_how_many_O_each_has)": "Ga at 1.91 Å (5 O), Ga at 1.94 Å (5 O), Zn at 2.01 Å (4 O), Zn at 2.01 Å (4 O)", "Bader_charge_e": -1.31}], "from_the_chosen_site_Å": 4.85, "film's_change": {"furthest_move": "O by 1.28 Å", "move_over_0.5_Å": "3 O and 2 Zn", "bonds_broken": "1 Ga–O and 3 Zn–O", "bonds_made": "3 Zn–O"}, "atoms_within_3.5_Å_xyz": "O 0.00 0.00 0.00; Ga -1.68 0.47 0.78; Ga -0.63 -1.67 -0.75; Zn 1.19 0.11 1.61; Zn 1.11 1.50 -0.75; O -1.90 -1.38 0.89; O 0.46 -1.42 -2.30; O -0.38 1.02 2.55; O -2.32 1.27 -0.86; O 2.60 1.00 0.62; O 0.01 2.86 0.02; O -0.01 -3.19 0.15; O 2.12 1.03 -2.25; O 1.52 -1.46 2.62; O -1.98 -1.92 -2.00; Ga -1.47 2.90 -1.07; In -0.55 -2.67 2.13", "its_own_atoms'_wavenumbers_cm⁻¹": [597, 509, 403], "highest_filled_Kohn–Sham_level,_where_it's_over_the_valence_edge_and_lies_at_the_defect,_from_the_conduction_edge_eV": {"r²SCAN": -0.65, "HSE06": -1.82, "DD-PBE0": -2.82, "HISS": -2.72, "HSE06, relaxed": -1.89}, "formation_energy_eV": {"r²SCAN": -1.5, "HSE06": -1.69, "DD-PBE0": -2.55, "HISS": -2.61, "HSE06, relaxed": -1.76}, "of_which_the_images'_correction_in_r²SCAN_eV": 0.43, "to_add_for_a_free_energy_eV": {"against": "0.2 bar of O₂", "100 °C": 0.41}}], "between_the_charges'_forms_in_r²SCAN_Å": {"0 and −1": 3.2, "0 and −2": 3.2, "−1 and −2": 0.0}, "levels_from_the_conduction_edge_eV": {"(0/−2)": {"r²SCAN": -1.16, "HSE06": -1.37, "DD-PBE0": -1.79, "HISS": -1.81, "HSE06, relaxed": -1.39}, "(0/−1)": {"r²SCAN": -1.48, "HSE06": -1.16, "DD-PBE0": -1.5, "HISS": -1.34, "HSE06, relaxed": -1.19}, "(−1/−2)": {"r²SCAN": -0.84, "HSE06": -1.58, "DD-PBE0": -2.08, "HISS": -2.27, "HSE06, relaxed": -1.59}}, "those_levels_over_the_valence_edge_eV": {"(0/−2)": {"r²SCAN": 0.16, "HSE06": 1.06, "DD-PBE0": 1.62, "HISS": 1.54, "HSE06, relaxed": 1.07}, "(0/−1)": {"r²SCAN": -0.15, "HSE06": 1.27, "DD-PBE0": 1.91, "HISS": 2.0, "HSE06, relaxed": 1.27}, "(−1/−2)": {"r²SCAN": 0.48, "HSE06": 0.85, "DD-PBE0": 1.33, "HISS": 1.07, "HSE06, relaxed": 0.87}}, "correlation_energy_U,_the_second_electron's_level_less_the_first's_eV": {"r²SCAN": 0.63, "HSE06": -0.42, "DD-PBE0": -0.58, "HISS": -0.93, "HSE06, relaxed": -0.4}, "stablest_of_these_charges_at_the_conduction_edge,_before_any_hop": {"r²SCAN": "−2", "HSE06": "−2", "DD-PBE0": "−2", "HISS": "−2", "HSE06, relaxed": "−2"}, "those_methods_agree_on_it": true, "notes": ["At charge 0, this is the form into which it settled while its hops were searched, 0.09 eV under the first search's lowest in r²SCAN.", "At charge 0, the film doesn't go back once the defect is undone, but in r²SCAN stays 0.16 eV over where it began.", "In r²SCAN the level (0/−1) is under the valence edge, so that charge's holes would rather be in the band."], "note_on_the_runs": "A run of rough relaxations has up to four, with the time of all and the steps of the longest.", "run_times": ["rough r²SCAN relaxations of a search, in our DFT code, 40 runs (162 to 163 atoms): 101 to 1,894 s each on 4 vCPUs (AMD EPYC, Intel Xeon).", "relaxations with a learned potential, and not DFT, 2 runs (163 atoms): 5 to 7 s each on one shared H100.", "r²SCAN relaxation and single point, in our DFT code, 6 runs (162 to 163 atoms): 143 to 1,349 s each on 8 vCPUs (AMD EPYC, Intel Xeon).", "single points in HSE06, DD-PBE0, HISS, with the search for lower states, in our DFT code, 4 runs (163 atoms): 39 to 202 s each on one H100.", "HSE06 relaxation and single point, in our DFT code, 5 runs (163 atoms): 23 to 74 s each on one H100.", "r²SCAN force constants by finite differences, in our DFT code, 4 runs (162 to 163 atoms): 259 to 974 s each on 8 vCPUs (AMD EPYC, Intel Xeon).", "the molecule O₂ in each method, in our DFT code (2 atoms): 54 s on one H200.", "rough r²SCAN relaxations of a search, in our DFT code (162 atoms): 45 s on 8 vCPUs (AMD EPYC).", "single points in HSE06, DD-PBE0, HISS, with the search for lower states, in our DFT code (162 atoms): 41 s on one H200.", "HSE06 relaxation and single point, in our DFT code (162 atoms): 23 s on one H200.", "single points in r²SCAN, HSE06, DD-PBE0, HISS, with the search for lower states, in our DFT code (162 atoms): 154 s on one H200.", "single points in HSE06, with the search for lower states, in our DFT code (162 atoms): 38 s on one H200."]}